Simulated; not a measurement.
{"formula": "InSe", "space_group": "Fm-3m", "property": "plasma frequency and Fermi velocity", "method": {"name": "r²SCAN", "program": "The DFT code and BoltzTraP2 26.3.1", "known_error": "In our tests on 28 metals, its plasma frequencies missed the measured ones by 13% in the median and were mostly too high, most of all in the magnets Fe and FeSn, at 1.7 and 2.6 times the measured."}, "notes": ["BoltzTraP2 interpolated the bands from 145 irreducible k-points. The sums over the Fermi surface are at 300 K, without spin–orbit coupling. The plasma frequency is Drude's, unscreened. All electrons are taken to have one mean free path λ, which isn't calculated. Correlations that make electrons heavier are left out."], "caution": "The crystal's structure or ground state is in some doubt; see the notes after the results.", "structure": {"cell": {"a": 5.862}, "sites": [["In", "4a", 0, 0, 0], ["Se", "4b", 0.5, 0.5, 0.5]], "relaxed_in": "r²SCAN", "starting_structure": "a calculated one from the Materials Cloud three-dimensional crystals database, as copied in the data set Massive Atomic Diversity"}, "values": {"plasma_frequency_eV": 6.53, "rms_fermi_velocity_1e5_m_per_s": 9.04, "resistivity_times_mean_free_path_1e-16_ohm_m2": 10.9}, "ground_state": {"method": "r²SCAN", "program": "dft", "energy_above_hull_meV_per_atom": 134, "magnetic_order": "none"}, "notes_on_the_results": {"notes": ["The remaining notes are on the crystal's structure and ground state.", "The crystal lies 134 meV per atom above another structure of this formula, one from the Materials Project in space group P6_3/mmc."]}, "run_times": {"this_property": ["r²SCAN single point with band energies, 3 runs (2 atoms, 1,024 k-points): from 4 s (bands at 56 k-points) to 6 s (bands at 320 k-points) on 4 vCPUs (AMD EPYC), summing to 16 s.", "BoltzTraP2, band interpolation and Boltzmann transport, 2 runs (2 atoms, 1 band): 5 s (56 irreducible k-points) and 5 s (145 irreducible k-points) on 4 vCPUs (AMD EPYC).", "Together these used 1.7 vCPU-minutes."]}}